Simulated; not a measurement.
{"formula": "Rh4ZnSi2", "space_group": "P4/mmm", "property": "plasma frequency and Fermi velocity", "method": {"name": "r²SCAN", "program": "The DFT code and BoltzTraP2 26.3.1", "known_error": "In our tests on 28 metals, its plasma frequencies missed the measured ones by 13% in the median and were mostly too high, most of all in the magnets Fe and FeSn, at 1.7 and 2.6 times the measured."}, "notes": ["BoltzTraP2 interpolated the bands from 205 irreducible k-points. The sums over the Fermi surface are at 300 K, without spin–orbit coupling. The plasma frequency is Drude's, unscreened. All electrons are taken to have one mean free path λ, which isn't calculated. Correlations that make electrons heavier are left out."], "structure": {"cell": {"a": 4.059, "c": 5.734}, "sites": [["Rh", "4i", 0, 0.5, 0.2577], ["Zn", "1a", 0, 0, 0], ["Si", "1b", 0, 0, 0.5], ["Si", "1c", 0.5, 0.5, 0]], "relaxed_in": "r²SCAN", "starting_structure": "a calculated one from the Alexandria database"}, "values": {"plasma_frequency_eV": 6.23, "rms_fermi_velocity_1e5_m_per_s": 8.06, "resistivity_times_mean_free_path_1e-16_ohm_m2": 10.7, "lowest_plasma_frequency_eV": 6.05, "highest_plasma_frequency_eV": 6.31, "resistivity_times_mean_free_path_along_best_axis_1e-16_ohm_m2": 10.4, "resistivity_times_mean_free_path_along_worst_axis_1e-16_ohm_m2": 11.5}, "ground_state": {"method": "r²SCAN", "program": "dft", "energy_above_hull_meV_per_atom": 9, "magnetic_order": "none"}, "notes_on_the_results": {"notes": ["The plasma frequency is 6.31 eV in the ab plane and 6.05 along c, with a root mean square of 6.23. On their own k-mesh, these sums have 0.31 states per eV and atom at the Fermi level.", "The resistivity times λ is 10.4 × 10⁻¹⁶ Ω m² in the ab plane and 11.5 along c, with a harmonic mean of 10.7."]}, "run_times": {"this_property": ["r²SCAN single point with band energies, 2 runs (7 atoms, 490 k-points): 10 s (bands at 90 k-points) and 12 s (bands at 205 k-points) on 4 vCPUs (AMD EPYC).", "r²SCAN single point with band energies (7 atoms, 490 k-points, bands at 320 k-points): 8 s on 16 vCPUs (AMD EPYC).", "BoltzTraP2, band interpolation and Boltzmann transport, 2 runs (7 atoms, 5 bands): 9 s (90 irreducible k-points) and 10 s (205 irreducible k-points) on 4 vCPUs (Intel Xeon).", "Together these used 4.9 vCPU-minutes."]}}